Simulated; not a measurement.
{"material": "amorphous SiO₂/largely crystalline HfO₂ with an oxide layer of 50% Al and 50% Ge", "family": "dipole layers between amorphous silica and largely crystalline hafnia", "design": {"dopant": "Ge", "codopant": "Al", "share": 50}, "added_cations_1e14_per_cm2": {"Al": 3.63, "Ge": 3.63}, "method": "Learned potentials made this structure. NEP89 quenched the two films, and PET-MAD relaxed them, and then, with every mass set to 25 u, melted the middle of the stack at 5000 K, held it at 3200 K for 4.5 ps, cooled it to 1400 K in 9 ps and then to 100 K, and relaxed it. r²SCAN at 500 eV (PAW, Γ point, dipole correction) then relaxed it for up to 12 steps, towards 0.12 eV/Å. Atoms tagged 0 stayed where the potentials put them, and those tagged 2 moved as one body. The undoped stacks' and crystalline oxides' values were calculated beforehand in the DFT code, with the same PAW files. A threshold shift is the vacuum step of a blank, which is the same stack with a layer of HfO₂, less this stack's.", "check_against_measurements": "This method missed its check: for six elements, differences between mean shifts were 0.32 V off, where 0.25 was allowed and predicting no change gives 0.44. That supports a large change's direction, and not its size. The other quantities are unchecked. Measured with Al alone, in other stacks: +40 mV for each 10¹⁴/cm² (Suarez-Segovia et al., IEEE Electron Device Letters), and +0.12 V for 0.56 nm of its oxide (Zheng et al., IEEE Transactions on Electron Devices, 2022). No measured shift was compared for Ge.", "limits": "There is no silicon channel, gate metal or fixed charge, and the layer was put at the interface by hand. The potentials have no explicit long-range electrostatics. PET-MAD's energies favour large dipoles more than r²SCAN's do, so it probably exaggerates differences between layers. The slab's free faces can set its gap. The melt's height is fixed by an assumed volume for each oxide, which the added thickness mostly repeats.", "note": "This is one small glass. Its step scatters from glass to glass by 0.6 to 1.2 V, depending on the layer, so only the mean of many is a prediction. A state's shares are as the DFT code divides it among the atoms, and another division would give other shares.", "zero_of_the_shifts": "The blank only adds HfO₂ to HfO₂, which should shift nothing, yet its vacuum step lies 0.26 ± 0.05 V from that of the stack with no layer, for an unknown cause. So the zero of these shifts is unsure by about that much, and those from the blank were mostly more negative than the measured ones.", "threshold_shift_of_all_cells_V": {"mean": 0.237, "standard_error": 0.084, "cells": 124, "mean_from_the_stack_with_no_layer": 0.502}, "r2SCAN": {"vacuum_step_hafnia_less_silica_eV": -1.665, "slab_gap_eV": 4.186, "highest_filled_state_shares": {"Si": 0.0, "O": 0.95, "Hf": 0.01, "Al": 0.01, "Ge": 0.02}, "lowest_empty_state_shares": {"Si": 0.0, "O": 0.39, "Hf": 0.6, "Al": 0.0, "Ge": 0.0}, "threshold_shift_V": 0.137, "largest_force_left_eV_per_angstrom": 0.095, "dopants": {"Al": {"effective_coordination_number": 4.73, "oxygen_bond_angstrom": 1.841, "share_of_its_oxygens_on_Si": 0.12, "share_of_its_oxygens_on_Hf": 0.62}, "Ge": {"effective_coordination_number": 4.14, "oxygen_bond_angstrom": 1.787, "share_of_its_oxygens_on_Si": 0.06, "share_of_its_oxygens_on_Hf": 0.78}}, "Si_O_Si_bridges": 45, "oxygens_on_one_Si": 6, "O_O_bonds": 0}, "structure_from_the_learned_potentials": {"cell_angstrom": [10.5, 10.5, 29.0], "elements": "Si O O O O O O O O O Si O Si O O Si Si Si O O O O Si O O O O O Si O O Si O O O Si Si O O O O O O O O Si O Si O O Si Si Si O Si Si Si Si O O Si O O Si O O O Si O O Si O O O Hf Hf Hf O O Hf Hf O O O O Hf O O O Hf O O Hf O O O Hf O O Hf Hf Hf O Hf O O O O Hf O Hf O O O Hf Hf O O O O Hf O Hf O Hf O O O O Hf O O O O O O O Hf O O O O Hf Hf Al O O Ge O O O O Ge O O Al Al O O O Ge Al O O Ge O", "tags": "1011111110001011000010010010010011111100010010001011111110001100110001112112111111112222111212121212212112212222211121222121221212221121112112221111111111111111111111", "positions_angstrom": [[6.601, 4.408, 11.848], [1.604, 3.578, 8.696], [9.069, 1.69, 9.583], [0.476, 3.082, 11.007], [7.72, 5.539, 12.067], [8.126, 9.731, 9.929], [7.059, 0.324, 12.086], [5.931, 4.644, 10.366], [5.54, 9.316, 10.569], [5.848, 6.997, 9.059], [1.526, 3.075, 7.163], [8.261, 9.441, 5.432], [7.962, 1.559, 12.621], [1.726, 1.472, 7.098], [9.835, 6.96, 11.997], [0.46, 8.1, 11.837], [8.939, 3.014, 6.078], [4.393, 4.19, 7.105], [9.164, 0.213, 7.555], [5.529, 4.785, 6.047], [4.139, 0.992, 10.55], [5.599, 0.946, 6.261], [9.341, 0.075, 5.937], [0.116, 9.275, 12.885], [7.541, 5.536, 7.616], [2.897, 3.779, 6.5], [4.755, 2.269, 12.741], [0.413, 10.182, 5.676], [8.28, 0.438, 8.875], [1.923, 7.464, 12.121], [4.138, 5.215, 8.338], [7.196, 8.347, 6.064], [1.544, 5.459, 10.37], [7.48, 8.17, 11.882], [0.887, 0.617, 10.072], [10.258, 1.639, 10.679], [1.392, 9.636, 9.55], [5.47, 4.659, 12.997], [1.435, 9.415, 7.916], [3.192, 10.084, 6.027], [8.231, 4.339, 5.375], [8.082, 1.48, 14.224], [5.116, 2.912, 7.801], [6.744, 0.899, 8.59], [8.375, 6.757, 9.812], [7.1, 5.345, 6.057], [7.702, 2.66, 7.102], [7.386, 6.855, 8.56], [2.882, 9.318, 10.095], [7.171, 6.848, 5.376], [1.694, 3.864, 10.233], [4.931, 5.759, 9.676], [3.575, 1.999, 11.658], [7.361, 2.973, 12.049], [4.304, 10.05, 9.859], [8.339, 6.866, 11.433], [7.034, 9.527, 11.138], [1.708, 10.411, 6.659], [7.702, 8.119, 7.594], [9.097, 1.572, 5.286], [4.934, 3.407, 13.896], [2.213, 4.932, 12.724], [4.488, 10.1, 8.256], [6.295, 1.896, 7.399], [0.41, 8.594, 10.283], [2.304, 1.676, 12.611], [5.653, 8.899, 6.082], [4.717, 10.113, 6.647], [10.487, 3.394, 6.589], [3.128, 3.309, 10.77], [2.472, 6.053, 11.576], [3.939, 6.253, 10.869], [4.759, 5.961, 23.714], [1.179, 5.893, 20.149], [7.556, 7.592, 19.621], [6.198, 9.464, 22.187], [7.796, 4.324, 19.536], [3.66, 5.943, 19.479], [9.315, 8.056, 18.548], [0.369, 9.408, 18.224], [2.79, 7.687, 19.685], [9.193, 4.806, 17.862], [4.726, 0.982, 18.284], [6.482, 5.949, 20.116], [2.317, 5.963, 23.662], [0.948, 2.463, 22.182], [10.01, 9.463, 23.713], [5.083, 0.714, 21.896], [1.256, 4.837, 17.775], [2.548, 4.279, 19.497], [7.722, 2.098, 16.701], [10.332, 7.713, 21.899], [2.834, 4.919, 16.262], [5.084, 7.712, 21.9], [0.888, 9.146, 16.261], [10.333, 4.214, 21.897], [1.633, 3.287, 13.666], [2.317, 2.464, 23.655], [8.934, 2.592, 19.538], [8.864, 4.212, 23.29], [6.201, 2.463, 22.192], [7.675, 0.837, 19.569], [10.01, 5.962, 23.713], [10.386, 6.241, 18.681], [2.519, 9.514, 14.441], [5.083, 4.212, 21.899], [2.359, 0.711, 21.7], [9.499, 1.326, 12.074], [0.949, 5.964, 22.187], [2.318, 9.467, 23.66], [3.611, 4.211, 23.288], [7.568, 2.466, 23.669], [7.611, 4.208, 21.706], [6.426, 2.466, 19.9], [3.005, 0.672, 19.624], [0.669, 10.209, 14.489], [7.611, 0.718, 21.706], [1.413, 7.62, 18.227], [7.61, 7.713, 21.705], [4.758, 9.462, 23.711], [3.611, 0.711, 23.285], [3.959, 9.337, 19.506], [6.198, 5.962, 22.189], [6.699, 9.463, 20.064], [3.612, 7.711, 23.289], [7.568, 9.466, 23.66], [6.189, 4.254, 18.146], [2.361, 4.214, 21.701], [9.125, 3.698, 15.327], [8.863, 7.712, 23.289], [10.012, 2.462, 23.71], [10.332, 0.712, 21.895], [7.229, 5.446, 16.052], [3.594, 3.689, 17.764], [4.759, 2.46, 23.714], [3.725, 2.59, 19.965], [1.346, 9.391, 20.07], [5.338, 9.563, 17.73], [7.568, 5.964, 23.662], [5.95, 3.115, 15.06], [8.925, 5.999, 20.031], [2.361, 7.712, 21.705], [0.948, 9.463, 22.186], [8.864, 0.712, 23.29], [7.407, 3.702, 15.792], [1.1, 4.212, 15.357], [10.404, 2.396, 17.13], [7.496, 0.41, 16.141], [4.486, 5.99, 16.411], [2.153, 6.705, 15.546], [3.453, 3.607, 14.638], [6.296, 7.488, 17.951], [0.002, 1.884, 18.802], [7.334, 10.301, 17.88], [3.716, 8.754, 16.947], [10.334, 4.105, 16.621], [9.424, 1.926, 15.489], [5.996, 10.097, 15.834], [9.625, 0.323, 19.092], [1.53, 0.707, 18.272], [5.999, 5.859, 17.165], [4.981, 2.794, 18.64], [9.28, 0.086, 15.886], [0.461, 1.705, 14.526], [2.509, 8.363, 15.771], [1.104, 2.62, 19.971]]}, "structure_after_r2SCAN": {"cell_angstrom": [10.5, 10.5, 29.0], "elements": "Si O O O O O O O O O Si O Si O O Si Si Si O O O O Si O O O O O Si O O Si O O O Si Si O O O O O O O O Si O Si O O Si Si Si O Si Si Si Si O O Si O O Si O O O Si O O Si O O O Hf Hf Hf O O Hf Hf O O O O Hf O O O Hf O O Hf O O O Hf O O Hf Hf Hf O Hf O O O O Hf O Hf O O O Hf Hf O O O O Hf O Hf O Hf O O O O Hf O O O O O O O Hf O O O O Hf Hf Al O O Ge O O O O Ge O O Al Al O O O Ge Al O O Ge O", "tags": "1011111110001011000010010010010011111100010010001011111110001100110001112112111111112222111212121212212112212222211121222121221212221121112112221111111111111111111111", "positions_angstrom": [[6.694, 4.383, 11.777], [1.604, 3.578, 8.696], [9.087, 1.689, 9.576], [0.516, 3.071, 11.0], [7.847, 5.475, 11.996], [8.14, 9.736, 9.936], [7.122, 0.277, 12.142], [5.982, 4.631, 10.319], [5.57, 9.312, 10.582], [5.848, 6.997, 9.059], [1.526, 3.075, 7.163], [8.261, 9.441, 5.432], [8.031, 1.535, 12.61], [1.726, 1.472, 7.098], [9.892, 6.966, 11.987], [0.509, 8.113, 11.836], [8.939, 3.014, 6.078], [4.393, 4.19, 7.105], [9.164, 0.213, 7.555], [5.529, 4.785, 6.047], [4.212, 0.999, 10.548], [5.599, 0.946, 6.261], [9.341, 0.075, 5.937], [0.186, 9.286, 12.894], [7.541, 5.536, 7.616], [2.897, 3.779, 6.5], [4.845, 2.293, 12.741], [0.413, 10.182, 5.676], [8.28, 0.438, 8.875], [1.971, 7.478, 12.098], [4.138, 5.215, 8.338], [7.196, 8.347, 6.064], [1.591, 5.449, 10.38], [7.512, 8.128, 11.868], [0.928, 0.629, 10.051], [10.292, 1.636, 10.653], [1.422, 9.642, 9.544], [5.586, 4.677, 12.936], [1.435, 9.415, 7.916], [3.192, 10.084, 6.027], [8.231, 4.339, 5.375], [8.204, 1.53, 14.219], [5.116, 2.912, 7.801], [6.744, 0.899, 8.59], [8.413, 6.768, 9.784], [7.1, 5.345, 6.057], [7.702, 2.66, 7.102], [7.386, 6.855, 8.56], [2.909, 9.336, 10.105], [7.171, 6.848, 5.376], [1.734, 3.853, 10.232], [4.959, 5.745, 9.657], [3.658, 1.999, 11.662], [7.42, 2.928, 11.994], [4.338, 10.048, 9.862], [8.403, 6.85, 11.405], [7.066, 9.505, 11.153], [1.708, 10.411, 6.659], [7.702, 8.119, 7.594], [9.097, 1.572, 5.286], [5.091, 3.444, 13.87], [2.345, 4.97, 12.716], [4.488, 10.1, 8.256], [6.295, 1.896, 7.399], [0.438, 8.609, 10.286], [2.405, 1.681, 12.636], [5.653, 8.899, 6.082], [4.717, 10.113, 6.647], [10.487, 3.394, 6.589], [3.168, 3.296, 10.768], [2.535, 6.075, 11.553], [3.991, 6.267, 10.847], [5.168, 6.087, 23.668], [1.553, 6.04, 20.102], [7.909, 7.729, 19.566], [6.606, 9.59, 22.142], [8.14, 4.447, 19.48], [4.021, 6.063, 19.423], [9.657, 8.186, 18.516], [0.711, 9.525, 18.17], [3.131, 7.793, 19.629], [9.476, 4.965, 17.813], [5.014, 1.106, 18.218], [6.854, 6.076, 20.062], [2.726, 6.089, 23.617], [1.356, 2.589, 22.137], [10.418, 9.589, 23.668], [5.492, 0.84, 21.851], [1.558, 4.953, 17.748], [2.903, 4.403, 19.448], [7.964, 2.2, 16.64], [10.741, 7.839, 21.854], [3.079, 5.042, 16.213], [5.493, 7.838, 21.855], [1.155, 9.277, 16.198], [10.742, 4.34, 21.852], [1.806, 3.348, 13.683], [2.726, 2.59, 23.61], [9.279, 2.714, 19.488], [9.272, 4.338, 23.246], [6.609, 2.589, 22.147], [8.008, 0.944, 19.494], [10.418, 6.088, 23.668], [10.725, 6.369, 18.65], [2.679, 9.611, 14.29], [5.492, 4.338, 21.854], [2.768, 0.837, 21.655], [9.558, 1.283, 12.053], [1.357, 6.09, 22.142], [2.726, 9.593, 23.615], [4.02, 4.337, 23.243], [7.977, 2.592, 23.624], [8.02, 4.334, 21.661], [6.775, 2.574, 19.844], [3.339, 0.801, 19.557], [0.83, 10.314, 14.405], [8.02, 0.844, 21.662], [1.752, 7.748, 18.173], [8.019, 7.839, 21.66], [5.167, 9.588, 23.666], [4.02, 0.837, 23.24], [4.291, 9.445, 19.413], [6.606, 6.088, 22.144], [7.085, 9.582, 20.039], [4.021, 7.837, 23.244], [7.977, 9.592, 23.615], [6.492, 4.371, 18.12], [2.77, 4.34, 21.656], [9.33, 3.801, 15.294], [9.271, 7.838, 23.244], [10.42, 2.588, 23.666], [10.741, 0.838, 21.85], [7.436, 5.548, 15.989], [3.897, 3.804, 17.714], [5.167, 2.586, 23.669], [4.078, 2.719, 19.924], [1.712, 9.526, 20.021], [5.599, 9.668, 17.627], [7.977, 6.09, 23.617], [6.142, 3.203, 15.022], [9.288, 6.118, 20.0], [2.769, 7.838, 21.66], [1.357, 9.589, 22.14], [9.272, 0.838, 23.245], [7.606, 3.809, 15.741], [1.307, 4.366, 15.323], [10.669, 2.525, 17.088], [7.724, 0.514, 16.029], [4.72, 6.122, 16.435], [2.425, 6.826, 15.473], [3.635, 3.674, 14.633], [6.597, 7.618, 17.911], [0.334, 2.0, 18.752], [7.574, 10.439, 17.802], [3.972, 8.937, 16.799], [10.559, 4.226, 16.57], [9.624, 2.036, 15.482], [6.244, 10.177, 15.73], [9.943, 0.435, 19.028], [1.847, 0.841, 18.213], [6.254, 5.981, 17.148], [5.301, 2.911, 18.582], [9.513, 0.188, 15.824], [0.609, 1.818, 14.487], [2.756, 8.498, 15.645], [1.459, 2.729, 19.921]]}, "run_times": ["melt and quench of 2 cells with the learned potential PET-MAD, 64 runs (166 atoms): 2,075 to 5,449 s each on 4 vCPUs (AMD EPYC, Intel Xeon).", "r²SCAN relaxation, 128 runs (166 atoms): 101 to 726 s each on 16 vCPUs (AMD EPYC, Intel Xeon).", "HSE06 single point, 4 runs (166 atoms): 355 to 490 s each on 16 vCPUs (AMD EPYC)."]}